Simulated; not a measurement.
{"what": "The passage of one In atom through monolayer 1T-HfSe₂ with no defect.", "series": ["Metals through monolayer 1T-HfSe₂ with no defect (the metal changes)", "In through openings in monolayer 1T-HfSe₂ (the opening changes)", "In through sheets with no defect (the sheet changes)"], "method": "Plane-wave PAW DFT in our DFT code, with a smooth cutoff about 450 eV, Gaussian smearing of 0.01 eV, a dipole correction and a search for lower electronic states at each minimum and top. Structures, and every value that names no other method, are from r²SCAN+rVV10 on Γ alone, at its own lattice constant. The values of HSE06+rVV10, rev-vdW-DF2, RPBE are single points at those structures, and not their own minima or saddles. HSE06's rVV10 has our DFT code's own fitted damping. RPBE has no dispersion. Each value under energies includes the change that r²SCAN+rVV10 gave on a Γ-centred 3×3 k-mesh. The periodic cell is neutral, with one guest, and the sheet free-standing, with no substrate, metal film or field. Energies are static, with no zero-point or thermal terms, and with collinear spin and no spin–orbit coupling.", "search": "The learned potential PET-MAD-S 1.6 proposed the structures: it dropped the atom on up to ten spots of each face (or of one, where they're alike) and put it at 16 random places in the sheet, all within 2.5 Å of the cell's middle, and relaxed 9 ways through, of which 3 had their minima relaxed in DFT. The minima and tops given here were then relaxed in r²SCAN+rVV10, with every atom free and the cell fixed, the tops by a climbing elastic band. The atom was also dropped on any of the usual sites that those lacked in r²SCAN+rVV10 itself. The path is the lowest over all those hops, which may be joined through copies by symmetry. Hops that looked far lower than the highest weren't climbed. No path was tried on which the atom stays behind in place of one of the sheet's, so a lower route may exist. The landings and the path were chosen on the coarser k-mesh. In choosing the deepest minimum, one more within 0.15 eV of the lowest was also compared on the finer one.", "lab_check": "The barriers are unchecked, as we found no measured one for a metal's passage through a known opening. Against related measurements, mostly on supported sheets or bulk crystals, r²SCAN+rVV10 missed two of our marks. Taking a top under the free atom's energy plus 0.3 eV as passable, it gave 4 of 5 reported outcomes (3 of them inferred with DFT's help), but not the only one that was blocked, Au at bilayer silica. For K on graphene it gave a binding 46% (0.46 eV) stronger, and a height just over 7% lower, than those on graphite, against marks of 25% and 7%. It met our marks on 6 bond lengths in graphene's holes (1.2% off on average; 4 are EXAFS fits of N-doped carbon powders) and on adatoms' sites and magnetism (5 of 6 right, but not Co's site).", "known_errors": "The search can miss a lower path or minimum. A second one, with other random starts and twice the effort, moved 5 of 58 random cases' barriers by over 0.1 eV: one down by 0.4 eV (53%), and four up by 8 to 14%. Another learned potential led DFT to a barrier over 0.1 eV lower in 2 of 27 (by 4 to 5%), and to such a deeper minimum in 1 of 28 (by 7% of its binding). Cells about twice as large moved 10 barriers by 0.05 eV on average (1.5% of their mean, but 45% of the smallest), and their binding energies by up to 7%, though the cases that depend most on the k-mesh weren't among them. In 4 cases VASP, on the same structures, differed by up to 0.02 eV in the barrier (at most 8%) and up to 0.13 eV in the binding energy (29% of that one).", "definitions": "A minimum counts if the guest has pulled none of the sheet's atoms from its place, or else only where no other was found. A landing is the lowest such one that an atom dropped from that side relaxed into, which can lie within the sheet, or at which the proposed paths stopped at over 2.1 Å from the middle on that side, if the way from there has the same top. A barrier is the path's top over that landing, so it leaves out the energy to get away again afterwards. The binding energy is the free atom's and the empty sheet's, less that of the deepest minimum that counts, which needn't lie on the path. A height is over the sheet's middle plane, as that lies about the atom. The solid metal is tetragonal In.", "doubts": ["Some of these results are doubtful; see the notes after them."], "empty_sheet": {"cell": "Hf16Se32", "unstrained_lattice_constant_A": 3.755, "faces_are_alike": true, "widest_straight_channel_radius_to_the_nuclei_A": 1.24, "cell_moment_muB": {"r²SCAN+rVV10": 0.0, "HSE06+rVV10": 0.0, "rev-vdW-DF2": 0.0, "RPBE": 0.0}, "highest_filled_and_lowest_empty_level_from_the_upper_vacuum_eV": {"r²SCAN+rVV10": [-5.88, -4.96], "HSE06+rVV10": [-6.13, -4.84]}}, "free_atom_moment_muB": {"r²SCAN+rVV10": 1.0, "HSE06+rVV10": 1.0, "rev-vdW-DF2": 1.0, "RPBE": 1.0}, "energies": {"barrier_from_above_eV": {"r²SCAN+rVV10": 4.72, "HSE06+rVV10": 4.64, "rev-vdW-DF2": 4.42, "RPBE": 4.63}, "binding_energy_eV": {"r²SCAN+rVV10": 2.17, "HSE06+rVV10": 2.19, "rev-vdW-DF2": 2.21, "RPBE": 1.7}, "top_over_the_free_atom_eV": {"r²SCAN+rVV10": 2.55, "HSE06+rVV10": 2.44, "rev-vdW-DF2": 2.21, "RPBE": 2.93}, "deepest_minimum_over_the_solid_metal_eV": {"r²SCAN+rVV10": 0.47}, "top_over_the_solid_metal_eV": {"r²SCAN+rVV10": 5.19}}, "agreement": {"barrier_from_above": "The 4 functionals span 0.30 eV (6% of r²SCAN+rVV10's value), and agree on the sign.", "binding_energy": "The 4 functionals span 0.51 eV (24% of r²SCAN+rVV10's value), and agree on the sign.", "top_over_the_free_atom": "The 4 functionals span 0.72 eV (28% of r²SCAN+rVV10's value), and agree on the sign."}, "rates": {"about": "log₁₀ of the passages a second of an atom at the upper landing, by Arrhenius's law with an assumed, and not calculated, attempt frequency of 10¹³ per second. It leaves out getting away on the far side, and the atom's leaving by easier ways.", "at_100_C": {"r²SCAN+rVV10": -50.7, "HSE06+rVV10": -49.7, "rev-vdW-DF2": -46.7, "RPBE": -49.5, "spread_in_decades": 4.1}, "at_400_C": {"r²SCAN+rVV10": -22.3, "HSE06+rVV10": -21.7, "rev-vdW-DF2": -20.1, "RPBE": -21.7, "spread_in_decades": 2.2}}, "landing_from_above": {"height_A": 3.59, "nearest_neighbours_A": {"Se": [2.96, 2.96, 2.98]}, "guest_hirshfeld_moment_muB": 0.0, "guest_bader_charge_e": 0.7, "largest_move_of_a_sheet_atom_A": 0.07, "cell_moment_muB": {"r²SCAN+rVV10": 1.0, "HSE06+rVV10": 1.0, "rev-vdW-DF2": 1.0, "RPBE": 1.0}, "about_the_moments": "On the finer k-mesh r²SCAN+rVV10 gives the cell 0.5 μB, so these moments, and the splitting of any levels, come partly from the coarser one.", "highest_filled_and_lowest_empty_level_from_the_upper_vacuum_eV": {"r²SCAN+rVV10": [-4.62, -4.55], "HSE06+rVV10": [-4.63, -4.4]}}, "top_of_the_path": {"height_A": 0.78, "nearest_neighbours_A": {"Se": [2.48, 2.78], "Hf": [2.7, 3.18]}, "guest_hirshfeld_moment_muB": 0.02, "guest_bader_charge_e": 0.61, "sheet_bonds_opened": ["Hf–Se from 2.67 to 4.30 Å", "Hf–Se from 2.67 to 4.30 Å", "Hf–Se from 2.67 to 4.96 Å", "Hf–Se from 2.67 to 3.21 Å"], "sheet_bonds_made": ["Hf–Se from 4.61 to 2.66 Å"], "largest_move_of_a_sheet_atom_A": 2.02, "cell_moment_muB": {"r²SCAN+rVV10": 1.0, "HSE06+rVV10": 1.0, "rev-vdW-DF2": 1.0, "RPBE": 1.0}, "highest_filled_and_lowest_empty_level_from_the_upper_vacuum_eV": {"r²SCAN+rVV10": [-5.26, -4.88], "HSE06+rVV10": [-5.42, -4.77]}, "energy_of_bending_the_sheet_alone_eV": 5.4}, "path": {"about": "From above to below, in r²SCAN+rVV10, without the finer mesh. Energies count from the landing from above, and the images' include the smearing's entropy.", "steps": [{"minimum_eV": 0.0, "height_A": 3.59, "nearest_neighbours_A": {"Se": [2.96, 2.96, 2.98]}}, {"hop": "climbed", "top_eV": 4.12, "images_height_A": [3.59, 3.69, 2.62, 0.78, -0.26, -1.01, -2.54, -3.72, -3.59], "images_eV": [0.0, 0.07, 2.72, 4.12, 3.12, 3.12, 2.51, 0.0, 0.0], "images_cell_moment_muB": [1.0, 1.0, 1.0, 1.0, 1.0, 1.0, 1.0, 1.0, 1.0]}, {"minimum_eV": 0.0, "height_A": -3.59, "nearest_neighbours_A": {"Se": [2.96, 2.96, 2.98]}}], "higher_paths_tops_eV": [4.23, 4.23]}, "structures": {"about": "Cartesian positions in Å, from r²SCAN+rVV10, of the guest and of 24 of the sheet's atoms about its way.", "cell": [[15.019, 0.0, 0.0], [-7.51, 13.007, 0.0], [0.0, 0.0, 17.0]], "empty": ["Hf -0.94 1.63 0.00", "Se 0.94 0.54 1.56", "Se -0.94 -0.54 -1.55", "Hf -2.82 4.88 0.00", "Se -0.94 3.79 1.56", "Se -2.82 2.71 -1.56", "Hf 0.94 -1.63 0.00", "Se 2.82 -2.71 1.55", "Se 0.94 -3.79 -1.56", "Hf 2.81 1.63 0.00", "Se 2.82 -0.54 -1.56", "Se 0.94 2.71 -1.56", "Se -6.57 0.54 1.55", "Hf -4.69 -4.88 0.00", "Hf -6.57 -1.63 0.00", "Se -4.69 -2.71 1.56", "Hf -4.69 1.62 0.00", "Se -2.82 0.54 1.56", "Se -4.69 -0.54 -1.56", "Se -4.69 3.79 1.56", "Hf -0.94 -4.88 0.00", "Hf -2.82 -1.62 0.00", "Se -0.94 -2.71 1.56", "Se -2.82 -3.79 -1.55"], "landing_from_above": ["In -0.95 -0.55 3.58", "Hf -0.94 1.65 -0.05", "Se 0.94 0.54 1.55", "Se -0.93 -0.54 -1.56", "Hf -2.81 4.89 0.00", "Se -0.94 3.78 1.55", "Se -2.82 2.72 -1.56", "Hf 0.97 -1.64 -0.05", "Se 2.80 -2.71 1.55", "Se 0.94 -3.80 -1.55", "Hf 2.85 1.65 -0.02", "Se 2.82 -0.53 -1.58", "Se 0.95 2.71 -1.57", "Se -6.56 0.54 1.56", "Hf -4.71 -4.89 0.00", "Hf -6.58 -1.63 0.00", "Se -4.68 -2.70 1.55", "Hf -4.75 1.65 -0.03", "Se -2.82 0.54 1.55", "Se -4.70 -0.53 -1.57", "Se -4.69 3.78 1.58", "Hf -0.94 -4.94 -0.02", "Hf -2.84 -1.64 -0.06", "Se -0.94 -2.71 1.56", "Se -2.81 -3.81 -1.57"], "top_of_the_path": ["In -2.38 -0.79 1.20", "Hf -0.86 1.76 0.09", "Se 0.99 0.59 1.64", "Se -1.00 -0.46 -1.19", "Hf -2.80 4.94 -0.18", "Se -0.84 4.13 1.46", "Se -2.84 2.65 -1.50", "Hf 1.02 -1.63 0.05", "Se 2.84 -2.76 1.57", "Se 0.98 -3.66 -1.68", "Hf 2.85 1.62 0.04", "Se 2.82 -0.53 -1.52", "Se 0.96 2.62 -1.62", "Se -6.62 0.75 1.80", "Hf -4.86 -5.17 -0.83", "Hf -6.53 -1.58 0.50", "Se -5.23 -2.53 2.54", "Hf -4.70 1.75 0.19", "Se -2.70 1.51 2.07", "Se -4.43 -0.76 -0.74", "Se -4.71 4.03 1.51", "Hf -0.83 -4.92 -0.28", "Hf -3.42 -3.28 0.98", "Se -0.71 -3.10 1.63", "Se -2.81 -3.71 -1.60"]}, "notes_on_the_results": {"doubts": ["The finer k-mesh moved r²SCAN+rVV10's barrier from 4.12 to 4.72 eV, so it probably depends on the cell's size too. On that mesh the guest leaves a band partly filled, which at this coverage costs an energy that a lone atom wouldn't pay."]}, "run_times": ["relaxation with r²SCAN+rVV10 in our DFT code (3 atoms): 8 s on 8 vCPUs (AMD EPYC).", "starting structures, relaxed by the learned potential PET-MAD-S 1.6 (48 atoms): 27 s on 4 vCPUs (AMD EPYC).", "r²SCAN+rVV10 relaxations in our DFT code, with searches for lower electronic states, 7 runs (48 to 49 atoms): 54 to 201 s each on 16 vCPUs (AMD EPYC).", "a search for resting places and paths, by the learned potential PET-MAD-S 1.6 (49 atoms): 301 s on 8 vCPUs (AMD EPYC).", "r²SCAN+rVV10 climbing elastic band in our DFT code, with a search for lower electronic states at its top, 3 runs (49 atoms): 1,058 to 1,254 s each on 16 vCPUs (AMD EPYC).", "single points in our DFT code, with searches for lower electronic states, by r²SCAN+rVV10, rev-vdW-DF2, RPBE, 5 runs (1 to 49 atoms): 237 to 474 s each on 16 vCPUs (AMD EPYC).", "HSE06+rVV10 single point in our DFT code, started from r²SCAN+rVV10's, with searches for lower electronic states, 3 runs (48 to 49 atoms): 25 to 35 s each on one H200.", "single points in our DFT code, with searches for lower electronic states, by r²SCAN+rVV10 (48 atoms): 110 s on 16 vCPUs (AMD EPYC).", "HSE06+rVV10 single point in our DFT code, started from r²SCAN+rVV10's, with searches for lower electronic states (1 atoms): 30 s on one H100.", "r²SCAN+rVV10 relaxation of the solid metal in our DFT code (1 atoms): 17 s on 8 vCPUs (AMD EPYC)."]}